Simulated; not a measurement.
{"material": "amorphous SiO₂/largely crystalline HfO₂ with an oxide layer of 50% Be and 50% V, at 10.9×10¹⁴ cations/cm²", "family": "thinner and thicker dipole layers between amorphous silica and largely crystalline hafnia", "design": {"dopant": "V", "codopant": "Be", "share": 50, "cations": 12}, "added_cations_1e14_per_cm2": {"Be": 5.44, "V": 5.44}, "method": "Learned potentials made this structure. NEP89 quenched the two films, and PET-MAD relaxed them, and then, with every mass set to 25 u, melted the middle of the stack at 5000 K, held it at 3200 K for 4.5 ps, cooled it to 1400 K in 9 ps and then to 100 K, and relaxed it. r²SCAN at 500 eV (PAW, Γ point, dipole correction) then relaxed it for up to 12 steps, towards 0.12 eV/Å. Atoms tagged 0 stayed where the potentials put them, and those tagged 2 moved as one body. The undoped stacks' and crystalline oxides' values were calculated beforehand in the DFT code, with the same PAW files. A threshold shift is the vacuum step of a blank, which is the same stack with a layer of HfO₂, less this stack's. The blank's layer has as many cations as this one. What HSE06 adds to the blank is taken from a blank with eight. No cell was tested for whether bonds still join the silica to the hafnia.", "check_against_measurements": "At this dose the method failed its check. With La, Al and Y, mean shifts from the blank were 0.37 V off, where predicting no shift gives 0.29, though the three came out in the measured order. From the stack with no layer, which wasn't the check's zero, they were 0.20 V off. The measured values were interpolated or scaled from other doses, and the other elements and quantities are unchecked at this one. No measured shift was compared for Be. No measured shift was compared for V.", "limits": "There is no silicon channel, gate metal or fixed charge, and the layer was put at the interface by hand. The potentials have no explicit long-range electrostatics. PET-MAD's energies favour large dipoles more than r²SCAN's do, so it probably exaggerates differences between layers. The slab's free faces can set its gap. The melt's height is fixed by an assumed volume for each oxide, which the added thickness mostly repeats.", "note": "This is one small glass. Its step scatters from glass to glass by 0.6 to 1.2 V, depending on the layer, so only the mean of many is a prediction. A state's shares are as the DFT code divides it among the atoms, and another division would give other shares.", "zero_of_the_shifts": "The blank only adds HfO₂ to HfO₂, which should shift nothing, yet its vacuum step lies 0.41 ± 0.05 V from that of the stack with no layer, for an unknown cause. So the zero of these shifts is unsure by about that much, and those from the blank were mostly more negative than the measured ones. This layer's mean shift is negative from the blank and positive from the stack with no layer, so the calculation doesn't show which way it moves a threshold.", "threshold_shift_of_all_cells_V": {"mean": -0.042, "standard_error": 0.078, "cells": 124, "mean_from_the_stack_with_no_layer": 0.357}, "r2SCAN": {"vacuum_step_hafnia_less_silica_eV": -2.109, "slab_gap_eV": 2.214, "highest_filled_state_shares": {"O": 0.94, "Si": 0.03, "Hf": 0.0, "V": 0.0, "Be": 0.02}, "lowest_empty_state_shares": {"O": 0.26, "Si": 0.0, "Hf": 0.03, "V": 0.71, "Be": 0.0}, "threshold_shift_V": 1.364, "largest_force_left_eV_per_angstrom": 0.067, "dopants": {"Be": {"effective_coordination_number": 3.41, "oxygen_bond_angstrom": 1.591, "share_of_its_oxygens_on_Si": 0.17, "share_of_its_oxygens_on_Hf": 0.72}, "V": {"effective_coordination_number": 3.79, "oxygen_bond_angstrom": 1.717, "share_of_its_oxygens_on_Si": 0.22, "share_of_its_oxygens_on_Hf": 0.48}}, "Si_O_Si_bridges": 42, "oxygens_on_one_Si": 12, "O_O_bonds": 0}, "structure_from_the_learned_potentials": {"cell_angstrom": [10.5, 10.5, 30.0], "elements": "O O O Si O Si O Si O O O Si Si O Si O Si O O Si O O O Si Si O O O Si Si O Si O Si O Si O Si O Si O O Si O Si O O O O Si O O O O O O O O O O Si O Si O Si O O O O O Si O Hf Hf O Hf O O O O O O Hf O Hf Hf O Hf O Hf O O O O O Hf Hf Hf O O Hf O Hf O O O O Hf Hf O O O Hf O O O Hf O O Hf O O O Hf O O O O O O Hf O Hf O O O Hf O O Hf O O Hf O V O O O Be V V O Be O O Be Be O O O O O O Be O O V O O Be O O O O O V V", "tags": "111010011010001111101001000000111001010101100100101101010011110010001110222112122122121111221112111212121121212122121122212221212111212212121221111111111111111111111111111111111", "positions_angstrom": [[2.702, 5.849, 10.098], [6.163, 3.246, 11.133], [4.794, 0.063, 9.893], [3.048, 6.274, 8.563], [5.652, 5.463, 9.634], [3.704, 4.766, 6.097], [3.866, 1.414, 7.608], [3.666, 0.148, 11.046], [10.464, 6.654, 10.926], [5.513, 8.206, 5.483], [8.112, 1.798, 14.315], [8.765, 9.824, 6.415], [5.03, 0.634, 8.425], [2.208, 0.648, 5.659], [10.328, 6.071, 15.031], [7.293, 9.426, 19.006], [5.61, 7.015, 9.11], [6.815, 5.847, 11.889], [8.386, 1.463, 9.956], [8.962, 6.721, 6.607], [4.097, 8.199, 14.7], [8.94, 5.704, 7.886], [10.147, 10.12, 5.571], [2.634, 4.735, 11.288], [7.987, 1.631, 8.402], [7.657, 6.452, 5.636], [0.04, 3.918, 9.044], [5.44, 9.821, 7.533], [5.764, 9.775, 5.926], [8.961, 4.293, 8.683], [1.818, 5.125, 12.605], [6.832, 7.474, 11.765], [1.063, 1.616, 8.81], [3.611, 1.467, 6.007], [2.461, 5.691, 5.494], [4.723, 9.104, 13.498], [8.666, 0.412, 7.605], [9.501, 0.826, 10.921], [1.766, 6.825, 7.741], [1.092, 0.031, 9.152], [6.324, 6.992, 7.68], [8.102, 4.494, 10.023], [4.867, 2.905, 12.088], [6.371, 1.542, 8.475], [6.106, 6.777, 6.075], [8.874, 0.247, 12.3], [8.414, 3.063, 7.753], [5.112, 5.533, 5.671], [2.313, 10.322, 10.207], [1.471, 6.856, 6.132], [6.341, 7.894, 10.26], [10.277, 10.157, 10.066], [4.819, 0.511, 5.331], [4.076, 4.302, 11.898], [8.879, 8.308, 7.012], [1.943, 9.414, 15.482], [3.632, 4.993, 7.718], [3.628, 3.132, 5.685], [1.575, 2.456, 16.447], [0.027, 2.072, 11.17], [8.711, 0.367, 13.917], [5.059, 10.461, 14.282], [1.202, 9.896, 6.077], [1.726, 8.403, 5.598], [6.648, 4.727, 10.695], [1.096, 9.805, 7.682], [4.09, 7.516, 8.761], [7.354, 10.024, 5.599], [5.421, 2.65, 13.569], [2.13, 3.404, 10.507], [0.801, 2.787, 9.906], [10.402, 6.494, 5.865], [4.142, 9.454, 24.235], [9.399, 9.449, 24.247], [5.289, 0.701, 24.669], [2.976, 9.36, 20.528], [1.992, 6.017, 18.86], [0.363, 2.449, 22.851], [8.191, 1.922, 18.515], [5.615, 5.953, 22.85], [5.285, 4.203, 24.664], [7.645, 9.888, 14.714], [4.138, 5.95, 24.235], [8.145, 2.449, 22.664], [5.992, 0.737, 19.159], [1.48, 0.701, 23.133], [9.514, 4.135, 20.501], [0.589, 7.531, 19.265], [9.576, 6.218, 18.543], [8.47, 5.8, 20.586], [0.366, 9.45, 22.852], [8.14, 5.952, 22.664], [4.324, 1.598, 20.521], [4.714, 9.779, 19.643], [4.111, 4.509, 17.374], [1.475, 7.699, 23.129], [7.408, 9.394, 16.722], [5.768, 4.597, 19.11], [6.358, 0.615, 16.969], [2.849, 0.705, 24.608], [3.462, 8.972, 16.913], [0.042, 7.695, 24.662], [3.078, 5.938, 20.563], [5.285, 7.701, 24.666], [1.266, 5.474, 15.124], [7.383, 4.365, 17.675], [8.103, 0.701, 24.626], [5.707, 7.915, 19.478], [4.14, 2.45, 24.237], [4.22, 7.689, 20.902], [2.888, 5.947, 22.646], [9.685, 6.058, 13.531], [1.476, 4.199, 23.13], [2.894, 9.462, 22.647], [10.362, 9.389, 19.475], [5.62, 9.454, 22.856], [8.496, 2.449, 20.546], [10.291, 7.68, 15.545], [2.846, 4.202, 24.603], [9.397, 2.446, 24.247], [0.36, 5.948, 22.847], [3.264, 6.963, 16.662], [8.1, 7.701, 24.62], [6.73, 4.201, 23.146], [0.042, 4.198, 24.665], [6.956, 4.197, 20.846], [2.893, 2.448, 22.646], [7.705, 7.264, 16.768], [2.846, 7.703, 24.598], [9.574, 7.483, 20.75], [6.242, 1.41, 14.894], [4.299, 4.206, 20.543], [9.394, 5.947, 24.246], [6.995, 0.815, 20.91], [8.099, 4.2, 24.62], [8.149, 9.458, 22.665], [8.607, 9.361, 20.603], [0.046, 0.698, 24.667], [4.517, 6.238, 18.978], [6.735, 0.702, 23.15], [5.374, 8.598, 17.421], [5.619, 2.451, 22.856], [6.73, 7.702, 23.147], [9.061, 10.251, 17.11], [4.645, 4.211, 15.745], [2.537, 2.768, 19.047], [5.946, 8.226, 12.873], [5.972, 3.017, 16.109], [9.365, 0.976, 17.924], [9.964, 7.265, 12.277], [1.917, 1.663, 17.762], [3.305, 3.969, 14.779], [3.272, 5.917, 17.809], [0.701, 8.391, 13.092], [9.292, 5.284, 16.025], [2.109, 4.796, 14.063], [6.962, 2.774, 17.529], [2.329, 8.697, 18.65], [5.805, 2.656, 18.652], [9.562, 0.776, 20.778], [1.906, 4.209, 21.112], [1.72, 0.468, 20.852], [10.198, 0.008, 14.511], [4.194, 6.866, 15.423], [8.378, 7.965, 12.002], [3.925, 1.629, 11.672], [3.179, 2.809, 20.645], [5.221, 5.719, 15.258], [1.694, 7.646, 20.978], [0.378, 0.375, 19.939], [3.792, 9.52, 12.212], [7.018, 7.864, 21.069], [7.052, 6.256, 19.147], [3.152, 0.47, 17.444], [0.352, 1.186, 18.492], [8.343, 5.842, 17.36], [0.553, 9.021, 14.699]]}, "structure_after_r2SCAN": {"cell_angstrom": [10.5, 10.5, 30.0], "elements": "O O O Si O Si O Si O O O Si Si O Si O Si O O Si O O O Si Si O O O Si Si O Si O Si O Si O Si O Si O O Si O Si O O O O Si O O O O O O O O O O Si O Si O Si O O O O O Si O Hf Hf O Hf O O O O O O Hf O Hf Hf O Hf O Hf O O O O O Hf Hf Hf O O Hf O Hf O O O O Hf Hf O O O Hf O O O Hf O O Hf O O O Hf O O O O O O Hf O Hf O O O Hf O O Hf O O Hf O V O O O Be V V O Be O O Be Be O O O O O O Be O O V O O Be O O O O O V V", "tags": "111010011010001111101001000000111001010101100100101101010011110010001110222112122122121111221112111212121121212122121122212221212111212212121221111111111111111111111111111111111", "positions_angstrom": [[2.658, 5.873, 10.08], [6.19, 3.316, 11.217], [4.79, 0.092, 9.897], [3.048, 6.274, 8.563], [5.658, 5.476, 9.648], [3.704, 4.766, 6.097], [3.866, 1.414, 7.608], [3.654, 0.235, 11.02], [10.465, 6.745, 10.649], [5.513, 8.206, 5.483], [8.145, 1.949, 14.186], [8.765, 9.824, 6.415], [5.03, 0.634, 8.425], [2.208, 0.648, 5.659], [10.275, 6.185, 14.781], [7.206, 9.646, 18.762], [5.604, 7.016, 9.091], [6.85, 5.938, 11.87], [8.396, 1.511, 9.949], [8.962, 6.721, 6.607], [4.22, 8.417, 14.603], [8.94, 5.704, 7.886], [10.147, 10.12, 5.571], [2.591, 4.725, 11.214], [7.987, 1.631, 8.402], [7.657, 6.452, 5.636], [0.04, 3.918, 9.044], [5.44, 9.821, 7.533], [5.764, 9.775, 5.926], [8.961, 4.293, 8.683], [1.71, 5.062, 12.494], [6.862, 7.557, 11.674], [1.024, 1.627, 8.735], [3.611, 1.467, 6.007], [2.461, 5.691, 5.494], [4.791, 9.268, 13.349], [8.666, 0.412, 7.605], [9.524, 0.852, 10.868], [1.766, 6.825, 7.741], [1.084, 0.057, 9.118], [6.324, 6.992, 7.68], [8.116, 4.505, 10.033], [4.841, 3.016, 12.095], [6.371, 1.542, 8.475], [6.106, 6.777, 6.075], [8.859, 0.291, 12.223], [8.414, 3.063, 7.753], [5.112, 5.533, 5.671], [2.295, 10.441, 10.196], [1.471, 6.856, 6.132], [6.344, 7.939, 10.186], [10.278, 10.163, 10.036], [4.819, 0.511, 5.331], [4.048, 4.388, 11.837], [8.879, 8.308, 7.012], [1.974, 9.497, 15.163], [3.632, 4.993, 7.718], [3.628, 3.132, 5.685], [1.444, 2.652, 16.09], [0.078, 2.066, 11.131], [8.715, 0.497, 13.815], [5.117, 10.69, 14.0], [1.202, 9.896, 6.077], [1.726, 8.403, 5.598], [6.677, 4.779, 10.712], [1.096, 9.805, 7.682], [4.09, 7.516, 8.761], [7.354, 10.024, 5.599], [5.308, 2.931, 13.643], [2.186, 3.376, 10.407], [0.823, 2.783, 9.852], [10.402, 6.494, 5.865], [4.058, 9.71, 23.936], [9.314, 9.705, 23.948], [5.204, 0.957, 24.37], [2.857, 9.596, 20.227], [1.897, 6.234, 18.564], [0.278, 2.705, 22.551], [8.174, 2.158, 18.183], [5.53, 6.209, 22.551], [5.2, 4.46, 24.365], [7.611, 10.044, 14.564], [4.054, 6.206, 23.935], [8.06, 2.705, 22.365], [5.886, 0.952, 18.892], [1.395, 0.957, 22.833], [9.402, 4.399, 20.183], [0.514, 7.776, 18.958], [9.499, 6.497, 18.206], [8.352, 6.066, 20.29], [0.281, 9.707, 22.553], [8.056, 6.209, 22.364], [4.236, 1.836, 20.222], [4.575, 10.016, 19.327], [4.181, 4.7, 17.088], [1.39, 7.956, 22.829], [7.336, 9.528, 16.543], [5.665, 4.836, 18.817], [6.202, 0.721, 16.752], [2.764, 0.962, 24.308], [3.438, 9.155, 16.657], [-0.043, 7.951, 24.363], [2.97, 6.155, 20.268], [5.2, 7.957, 24.366], [1.186, 5.555, 15.001], [7.377, 4.603, 17.495], [8.018, 0.957, 24.326], [5.603, 8.139, 19.238], [4.055, 2.706, 23.938], [4.109, 7.946, 20.632], [2.803, 6.204, 22.346], [9.739, 6.167, 13.245], [1.392, 4.455, 22.83], [2.809, 9.718, 22.348], [10.336, 9.65, 19.258], [5.535, 9.71, 22.556], [8.384, 2.721, 20.232], [10.28, 7.802, 15.269], [2.761, 4.458, 24.304], [9.312, 2.703, 23.948], [0.275, 6.204, 22.548], [3.226, 7.131, 16.403], [8.015, 7.958, 24.321], [6.646, 4.458, 22.847], [-0.043, 4.454, 24.365], [6.86, 4.471, 20.584], [2.808, 2.705, 22.347], [7.602, 7.448, 16.426], [2.761, 7.959, 24.298], [9.48, 7.727, 20.432], [6.28, 1.566, 14.791], [4.192, 4.417, 20.23], [9.31, 6.203, 23.947], [6.923, 1.04, 20.625], [8.014, 4.456, 24.321], [8.064, 9.715, 22.365], [8.549, 9.627, 20.325], [-0.038, 0.954, 24.368], [4.402, 6.464, 18.724], [6.65, 0.958, 22.85], [5.325, 8.725, 17.212], [5.534, 2.707, 22.557], [6.645, 7.958, 22.848], [8.981, 10.414, 16.912], [4.669, 4.308, 15.42], [2.462, 2.989, 18.708], [6.002, 8.364, 12.759], [6.058, 3.189, 15.977], [9.312, 1.185, 17.632], [9.996, 7.378, 12.001], [1.831, 1.895, 17.415], [3.217, 4.046, 14.651], [3.216, 6.088, 17.533], [0.695, 8.539, 12.812], [9.158, 5.441, 15.717], [1.998, 4.815, 13.96], [6.992, 3.039, 17.345], [2.237, 8.915, 18.346], [5.83, 2.881, 18.466], [9.49, 1.073, 20.462], [1.814, 4.437, 20.803], [1.656, 0.768, 20.562], [10.201, 0.127, 14.402], [4.207, 7.029, 15.218], [8.407, 8.069, 11.816], [3.971, 1.692, 11.691], [3.058, 3.014, 20.33], [5.152, 5.839, 14.915], [1.595, 7.878, 20.682], [0.314, 0.652, 19.654], [3.751, 9.566, 12.136], [6.949, 8.094, 20.793], [6.946, 6.52, 18.846], [3.039, 0.682, 17.085], [0.302, 1.388, 18.169], [8.273, 6.06, 17.065], [0.558, 9.131, 14.428]]}, "run_times": ["melt and quench of 2 cells with the learned potential PET-MAD, 64 runs (177 atoms): 2,160 to 5,797 s each on 4 vCPUs (AMD EPYC, Intel Xeon).", "r²SCAN relaxation, 128 runs (177 atoms): 133 to 955 s each on 16 vCPUs (AMD EPYC, Intel Xeon).", "HSE06 single point, 4 runs (177 atoms): 702 to 1,275 s each on 16 vCPUs (AMD EPYC, Intel Xeon)."]}